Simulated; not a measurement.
{"formula": "Sm2CuAs3O", "space_group": "Pnma", "property": "electric field gradients and quadrupole couplings", "method": {"name": "r²SCAN", "program": "our DFT code", "known_error": "In our tests on 74 crystals, 83 quadrupole couplings of various elements lay typically 10% from the measured ones, and within 25% four times in five, though small ones can be far off."}, "notes": ["The gradients are for atoms at rest. Vzz is the tensor's principal value of largest size. A coupling is the size of eQVzz/h, for the isotope's tabulated quadrupole moment Q (Stone, IAEA, INDC(NDS)-0833, 2021). A site's number counts its element's sites in the structure's order.", "In our tests on five metals of lanthanides with 4f in the core, each relaxed in both codes, our DFT code's and VASP's gradients at atoms other than the lanthanide and Pt differed by up to a quarter, and small ones and their asymmetries by more.", "Any hyperfine field from the 4f moments of Sm is left out.", "The remaining notes are on the crystal's structure and ground state.", "Sm is calculated as trivalent, with its 4f electrons held in the core, so their moment and levels are left out. Its PAW file is pslibrary's, regenerated with an added f projector that was set by agreement with VASP."], "caution": "Some of these results are doubtful; see the notes after them.", "values": {"sites": {"Sm1": {"Vzz_1e21_V_per_m2": null}, "Sm2": {"Vzz_1e21_V_per_m2": null}, "Cu": {"Vzz_1e21_V_per_m2": 0.67, "asymmetry": 0.06, "Vzz_axis": "along a", "isotope": "63Cu", "quadrupole_coupling_size_MHz": 3.57, "highest_NQR_line_MHz": 1.78}, "As1": {"Vzz_1e21_V_per_m2": -31.1, "asymmetry": 0.26, "isotope": "75As", "quadrupole_coupling_size_MHz": 234, "highest_NQR_line_MHz": 118}, "As2": {"Vzz_1e21_V_per_m2": null}, "As3": {"Vzz_1e21_V_per_m2": -31.2, "asymmetry": 0.29, "isotope": "75As", "quadrupole_coupling_size_MHz": 234, "highest_NQR_line_MHz": 119}, "O": {"Vzz_1e21_V_per_m2": 0.95, "asymmetry": 0.04, "isotope": "17O", "quadrupole_coupling_size_MHz": 0.588, "highest_NQR_line_MHz": 0.176}}}, "structure": {"cell": {"a": 34.643, "b": 3.966, "c": 3.986}, "sites": [["Sm", "4c", 0.0333, 0.25, 0.2494], ["Sm", "4c", 0.3245, 0.25, 0.186], ["Cu", "4c", 0.25, 0.25, 0.685], ["As", "4c", 0.1054, 0.25, 0.751], ["As", "4c", 0.2062, 0.25, 0.1854], ["As", "4c", 0.3932, 0.25, 0.6626], ["O", "4c", 0.5, 0.25, 0.7511]], "relaxed_in": "r²SCAN", "starting_structure": "a calculated one from the Materials Project"}, "ground_state": {"method": "r²SCAN", "program": "our DFT code", "energy_above_hull_meV_per_atom": 0, "magnetic_order_without_4f_moments": "none"}, "notes_on_the_results": {"notes": ["In 10²¹ V/m², Vzz comes out as +4.5 (asymmetry 0.29) at Sm1 and +3.28 (asymmetry 0.39) at Sm2. That isn't given as a value, since the 4f electrons are frozen as a round shell, which leaves out their own gradient.", "In 10²¹ V/m², Vzz comes out as +2.12 (asymmetry 0.01) at As2. That isn't given as a value, since it changes much with the k-points.", "At Cu, a coarser mesh of k-points changes the gradient by 13%.", "Among the atoms of Cu, Vzz lies along 2 different directions.", "By Löwdin's projections, Cu's d orbitals hold 9.75 electrons, and dxy + dx²−y² − (dxz + dyz)/2 − dz² is +0.03, with z along the axis of Vzz. These counts move charge from anions to cations, so they compare only between sites with like neighbours, and to about 0.03 electron. A positive imbalance makes Vzz more positive, but uneven p orbitals, which aren't counted, often outweigh it.", "At As1, As3 and O, a coarser mesh of k-points may change the gradient by up to a quarter, or by 0.04 × 10²¹ V/m² where it is small."]}, "run_times": {"this_property": ["Our DFT code, r²SCAN single point with electric field gradients, 2 runs (28 atoms): 35 s (108 k-points) and 59 s (200 k-points) on 16 vCPUs (AMD EPYC).", "Our DFT code, r²SCAN single point (28 atoms, 162 k-points): 72 s on 16 vCPUs (AMD EPYC).", "Together these used 44 vCPU-minutes."]}}